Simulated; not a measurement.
{"formula": "BaSrNH", "space_group": "R3m", "property": "band gap", "method": {"name": "HSE06, without phonons or spin–orbit coupling, but for the values that name the coupling", "program": "dft", "known_error": "In our tests on 150 semiconductors to which it gave 1 to 4 eV, HSE06 missed the measured gap by 0.3 eV on average, and was up to about 1 eV too narrow in ionic ones."}, "notes": ["HSE06's band edges were sought on its k-mesh, at points where the ground state's bands lie at or near their edges, and where its own levels pointed to a narrower gap. So a place that symmetry doesn't fix is usually taken from those bands, and is only rough.", "Coordinates of k are in the reciprocal axes of the conventional cell."], "structure": {"cell": {"a": 3.883, "c": 20.001}, "sites": [["Ba", "3a", 0, 0, 0], ["Sr", "3a", 0, 0, 0.4771], ["N", "3a", 0, 0, 0.7404], ["H", "3a", 0, 0, 0.2254]], "relaxed_in": "r²SCAN", "starting_structure": "a calculated one, made by putting other elements into a structure from the Materials Project or the Crystallography Open Database and relaxing it with the learned potential PET-OMat"}, "values": {"band_gap_eV": 2.58, "gap_type": "indirect", "valence_top_at": "near k = (0.25, 0.25, 1.5)", "conduction_bottom_at": "zone-boundary point k = (0.5, 0, 0.5)", "least_direct_gap_eV": 2.67, "least_direct_gap_at": "zone-boundary point k = (0.5, 0, 0.5)", "band_gap_with_spin_orbit_eV": 2.56}, "ground_state": {"method": "r²SCAN", "program": "dft", "energy_above_hull_meV_per_atom": 9, "band_gap_eV": 1.94, "magnetic_order": "none"}, "notes_on_the_results": {"notes": ["The gap with spin–orbit coupling is HSE06's, less the 0.02 eV that the coupling takes from the gap in r²SCAN on this structure."]}, "run_times": {"this_property": ["HSE06 single point with band energies (4 atoms, 108 k-points, bands at 3 k-points): 13 s on 16 vCPUs (Intel Xeon).", "r²SCAN+SOC single point with band energies (4 atoms, 108 k-points, with a search for the band edges over many further k-points): 8 s on 16 vCPUs (Intel Xeon).", "Together these used 5.6 vCPU-minutes.", "Of these, the runs added for a study of the band edges with spin–orbit coupling (methods run: r²SCAN+SOC) used 2.1 vCPU-minutes.", "A calculation may also rest on runs that weren't added for it."]}}